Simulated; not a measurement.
{"step": "CH3NCH2* → CH3NCH* + H*", "face": "CoSi(100)", "about": "Part of a network of reactions for the thermal atomic layer deposition of CoSi on itself. The slab was cut from the crystal at rev-vdW-DF2's lattice (a = 4.419 Å), and is 7.5 Å thick, with its lowest 50% of atoms held and Co and Si outermost. In rev-vdW-DF2 it had the lowest surface energy, by only 1 to 3%, of 29 endings of 6 low-index faces that aren't polar, each in its smallest cell, at chemical potentials midway between those of the film's equilibria with its two neighbouring solids. In rev-vdW-DF2's tests of this slab with Cl, CO and an adatom, a finer k-mesh than the energies' moved an energy of adsorption by up to 0.008 eV (0.5%), a wider cell (where the site was the same) by 0.005 eV (0.3%), and more held layers by 0.01 eV (0.7%), where the percentages are of those energies' mean size. The clean slab has no moment in rev-vdW-DF2, but r²SCAN+rVV10 has a magnetic state that is 20 meV an atom lower, which isn't used.", "method": "Plane-wave PAW DFT in our DFT code. rev-vdW-DF2 made the structures and vibrations, from starts that learned potentials proposed, and r²SCAN+rVV10, optB88-vdW and RPBE are single points on those structures. optB88-vdW is close kin to rev-vdW-DF2, so their agreement shows little, and RPBE has no dispersion, so it binds large fragments too weakly. A star marks what is adsorbed. Each fragment is alone in its cell on a clean face, where a film that grows is crowded and rough. Energies are electronic, with no zero-point energy unless they say so. The slab is Co48Si48, with its lowest 48 atoms held, in a cell of 1.17 nm² by 25 Å, with a dipole correction. Its k-mesh is 2×2 shifted for structures and 3×3 for energies, which are extrapolated from a Gaussian smearing of 0.2 eV. Each energy had a search for lower electronic states. rev-vdW-DF2's also tested for a magnet, and the other methods have spin only where it found one. Wavenumbers are with the slab held still, so by the reduced mass the stretch of a bond to one of its atoms is too low, by up to about half where that atom is much the lighter. Reactants and products are each at their lowest found, and apart, from runs that aren't among those timed here. Free molecules and solids were relaxed in rev-vdW-DF2 too, in cells and meshes of their own, and each method has one cutoff for them and the slab. Atoms count as bonded within 1.22 times the sum of their covalent radii plus 0.1 Å, and hollows of different stacking aren't told apart.", "search": "The learned potential PET-MAD began 18 scans and 40 guesses with the bonds half made, and refined the lowest, which it also tried at 24 other places. Another learned potential climbed from 32 copies of the lowest tops. DFT tried 2 of the lowest paths, and a lower one may exist. Moves between sites and conformers are taken to be faster than the step. One calculator jumped between all these structures, which is the likely cause of any warning on its trajectory's energy.", "known_errors": ["Against 15 barriers of small molecules on Ru, Rh, Ir and NiAl, derived from measurements (three are those of functionals that match molecular beams, one of them RPBE), the mean absolute error was 0.41 eV (46% of the mean size) in rev-vdW-DF2, 0.50 (55%) in r²SCAN+rVV10, 0.35 (39%) in optB88-vdW and 0.16 (18%) in RPBE. On average rev-vdW-DF2 put the 7 from the gas 0.56 eV (77%) too low, the 5 splittings on the surface 0.29 eV (31%) too low and the 3 recombinations 0.28 eV (22%) too high. In rev-vdW-DF2, 29 differences between them of over 0.2 eV (0.87 on average) were 58% off, and 86% had the right sign. So rev-vdW-DF2 missed our pass mark (0.2 eV and 25%, with differences under 50% off and 85% right in sign). RPBE met it. Trends between faces are barely tested. No measured case had a halogen, a precursor or a large ligand, or was on Mo or a silicide.", "A random 162 steps were searched again on PET-MAD alone, about three times as hard and from another seed. In rev-vdW-DF2 its top was over 0.1 eV lower (about 14% of a typical barrier) in 24, and that much higher in 11. Only 10 of the lower ones were converged saddles that lead to the products, and those were at most 0.5 eV lower.", "As a test of the program alone, VASP made r²SCAN+rVV10 single points on the same structures for 1099 steps of smaller fragments without spin. Its barriers differed from our DFT code's by a mean 0.004 eV (0.6% of their mean size), and by at most 0.03."], "outcome": "The top is a saddle that was converged on DFT's forces, with a negative curvature along its mode. DFT relaxations from its two sides gave the structures before and after it. Those could stop at 0.05 eV/Å, so either may be a shelf and no true minimum.", "top_above_the_reactants_eV": {"rev-vdW-DF2": 0.63, "r²SCAN+rVV10": 0.63, "optB88-vdW": 0.65, "RPBE": 0.56, "range": "0.09 eV, 15% of their mean size (0.02 eV without RPBE)"}, "top_above_the_free_molecule_eV": {"rev-vdW-DF2": -1.26, "r²SCAN+rVV10": -1.49, "optB88-vdW": -1.19, "RPBE": -0.35, "range": "1.14 eV, 106% of their mean size (0.30 eV without RPBE)", "signs": "agree"}, "reaction_energy_eV": {"rev-vdW-DF2": 0.34, "r²SCAN+rVV10": 0.37, "optB88-vdW": 0.32, "RPBE": 0.17, "range": "0.20 eV, 67% of their mean size (0.05 eV without RPBE)", "signs": "agree"}, "rates": {"about": "By transition-state theory, at kT/h over the highest in free energy of the top and the two sides, with no tunnelling, diffusion or count of equivalent paths. Where two fragments meet, a constant is per site, and is to be multiplied by both coverages. The adsorbate's atoms vibrate harmonically on a rigid slab, with imaginary modes and those under 50 cm⁻¹ raised to that, which understates the entropy of what is loosely bound.", "°C": [200, 300, 400], "forward": {"rev-vdW-DF2_zero_point_change_to_the_top_eV": -0.15, "rev-vdW-DF2_prefactor_over_the_top_at_300_°C_per_s": "2.9e+13", "log10_rate_constant_per_s": {"rev-vdW-DF2": [8.3, 9.3, 10.0], "r²SCAN+rVV10": [8.3, 9.3, 10.0], "optB88-vdW": [8.1, 9.1, 9.8], "RPBE": [9.1, 9.9, 10.5], "range": [1.0, 0.8, 0.7], "range_without_RPBE": [0.2, 0.2, 0.2]}}, "backward": {"rev-vdW-DF2_zero_point_change_to_the_top_eV": -0.01, "rev-vdW-DF2_prefactor_over_the_top_at_300_°C_per_s": "8.0e+12", "log10_rate_constant_per_s": {"rev-vdW-DF2": [9.9, 10.4, 10.8], "r²SCAN+rVV10": [10.2, 10.7, 11.1], "optB88-vdW": [9.4, 10.1, 10.5], "RPBE": [8.8, 9.6, 10.1], "range": [1.4, 1.1, 1.0], "range_without_RPBE": [0.8, 0.6, 0.6]}}, "from_the_gas": {"about": "Of an ideal gas that is trapped at every collision, and then either leaves or takes this step, on 15 sites a nm².", "collisions_per_site_and_s_at_10_Pa": [12000.0, 11000.0, 10000.0], "log10_chance_per_collision": {"rev-vdW-DF2": [0.0, 0.0, 0.0], "r²SCAN+rVV10": [0.0, 0.0, 0.0], "optB88-vdW": [0.0, 0.0, 0.0], "RPBE": [-0.5, -1.0, -1.4], "range": [0.5, 1.0, 1.4], "range_without_RPBE": [0.0, 0.0, 0.0]}}}, "in_rev-vdW-DF2": {"apart": {"CH3NCH2*": "C to 1 Co; N to 1 Co and 1 Si", "CH3NCH*": "C to 1 Co; N to 1 Si", "H*": "H to 1 Co and 1 Si"}, "along_the_path": {"before": {"eV_against_the_top_on_the_structures_mesh": -0.17, "parting_C1–H3_Å": 1.19, "bonded": "C to 1 Co; H to 1 Co; N to 1 Si"}, "top": {"eV_against_the_top_on_the_structures_mesh": 0.0, "parting_C1–H3_Å": 1.64, "bonded": "C to 1 Co; H to 1 Co; N to 1 Si"}, "after": {"eV_against_the_top_on_the_structures_mesh": -0.05, "parting_C1–H3_Å": 2.11, "bonded": "C to 1 Co; H to 1 Co; N to 1 Si"}}, "at_the_top": {"bonds_to_the_slab_Å": {"C1–Co(s)": [1.88], "H3–Co(s)": [1.52], "N4–Si(s)": [1.84]}, "own_bonds_Å": {"C1–H2": 1.1, "C1–N4": 1.32, "N4–C5": 1.46, "C5–H6": 1.1, "C5–H7": 1.1, "C5–H8": 1.1}, "bader_charge_e": -0.66, "bader_charges_e": {"C1": 0.4, "H2": 0.04, "H3": -0.07, "N4": -1.44, "C5": 0.33, "H6": 0.02, "H7": 0.03, "H8": 0.04}, "work_function_eV": {"clean": 4.79, "with_it": 4.15}, "d_band_centre_of_the_bonded_atoms_when_clean_eV": -1.05, "largest_move_of_a_slab_atom_Å": 0.2, "wavenumbers_cm-1": "563i 75 112 169 212 300 311 425 518 693 905 967 1090 1113 1268 1365 1418 1430 1466 1857 2924 2953 2989 3017", "structure_Å": "C1 0.00 0.00 1.71; H2 -0.62 0.26 2.58; H3 0.74 1.44 1.42; N4 0.65 -1.14 1.77; C5 0.63 -2.09 2.88; H6 0.04 -1.67 3.71; H7 1.66 -2.29 3.22; H8 0.18 -3.04 2.54; Co(s) 0.16 0.97 0.11; Si(s) 1.32 -1.35 0.07"}}, "notes": ["No barrier was sought between the gas and its adsorbed state."], "run_times": ["a search for a fragment's poses with the learned potential PET-MAD (104 atoms): 638 s on 16 vCPUs (AMD EPYC).", "a search for a step's saddles with the learned potential PET-MAD (104 atoms): 1,537 s on 16 vCPUs (AMD EPYC).", "rev-vdW-DF2 search for a saddle and its ends in our DFT code, with the learned potential PET-MAD choosing the steps (104 atoms): 688 s on 16 vCPUs (AMD EPYC).", "rev-vdW-DF2 relaxation of a slab in our DFT code (96 atoms): 26 s on 16 vCPUs (AMD EPYC).", "rev-vdW-DF2 single point on a slab in our DFT code, with a search for lower electronic states, 3 runs (96 to 104 atoms): 18 to 630 s each on 16 vCPUs (AMD EPYC).", "r²SCAN+rVV10 single point on a slab in our DFT code, with a search for lower electronic states, 2 runs (96 to 104 atoms): 173 to 236 s each on 16 vCPUs (AMD EPYC).", "optB88-vdW single point on a slab in our DFT code, with a search for lower electronic states, 2 runs (96 to 104 atoms): 42 to 72 s each on 16 vCPUs (AMD EPYC).", "RPBE single point on a slab in our DFT code, with a search for lower electronic states, 2 runs (96 to 104 atoms): 36 to 84 s each on 16 vCPUs (AMD EPYC).", "searches for saddles and their ends with a learned potential, and not DFT (104 atoms): 32 s on one shared H100.", "rev-vdW-DF2 force constants of an adsorbate by finite differences in our DFT code, 2 runs (104 atoms): 558 to 570 s each on 16 vCPUs (AMD EPYC)."]}